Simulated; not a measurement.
{"formula": "Fe2WO6", "space_group": "Pbcn", "property": "phonon spectrum", "method": {"name": "harmonic phonons by finite displacements in r²SCAN+U", "program": "The DFT code for the forces and phonopy 4.13 for the interpolation, with our own scripts for the force constants and sums", "known_error": "In our tests of r²SCAN on magnetic insulators, mostly with a U, the highest optical frequency at Γ, without any longitudinal shift, was typically 1% from the measured one and at worst 35% (17 crystals), and the entropy, which lacks the spins' part, up to 22% too low (4)."}, "notes": ["The force constants are from frozen waves at 8 distinct wavevectors, on a superlattice that is at least 9 Å across.", "The LO–TO splitting is from Born charges and ε∞ found by perturbation theory with PBEsol+U, on the crystal as relaxed in PBEsol+U, with a U of 3.5 eV on Fe and 6.2 eV on W, so the longitudinal modes and the highest frequency are less sure than the rest.", "On a superlattice under 10 Å across the displacements may be off by 5% or more, since it has few of the long waves on which they rest.", "The sums over the modes are given whether or not the crystal survives to each temperature, and leave out anharmonicity, thermal expansion and the spins' part.", "An instability between the calculated wavevectors could be missed, as could a weak one to a uniform strain.", "The Debye temperature is that of a Debye spectrum with the same mean frequency, and can lie far from the usual one, which rests on the sound waves.", "The dispersion's lines are in the reciprocal axes of the conventional cell, and run from Γ up to the wave that doubles the primitive cell. A point with * is interpolated, which is least sure for the lowest branches, and can make a real mode imaginary. At ζ = 0 the longitudinal modes have their shift for that direction. On a superlattice under 10 Å across, a low mode with * can be off by half or more, as one was in our test of HfVGe. Only the lowest and the highest modes are listed, and … stands for the rest.", "Wavevectors q are in the reciprocal axes of the conventional cell.", "The values leave out spin–orbit coupling.", "The remaining notes are on the crystal's structure and ground state.", "In our tests on oxides, the gap in r²SCAN with a U missed measured ones by 0.5 eV on average, and was about as often too wide as too narrow.", "r²SCAN+U can choose the wrong magnetic order, or give one to a crystal that really has none."], "structure": {"cell": {"a": 4.576, "b": 16.739, "c": 4.977}, "sites": [["Fe", "4c", 0, 0.0554, 0.25], ["Fe", "4c", 0, 0.7247, 0.25], ["W", "4c", 0, 0.3858, 0.25], ["O", "8d", 0.2237, 0.2975, 0.0829], ["O", "8d", 0.2269, 0.3739, 0.5689], ["O", "8d", 0.2379, 0.0412, 0.5952]], "relaxed_in": "r²SCAN+U (U = 2.5 eV on Fe and 3 eV on W)", "starting_structure": "a measured one from the Crystallography Open Database"}, "values": {"has_imaginary_modes": false, "highest_frequency_cm-1": 848, "optical_frequencies_at_gamma_cm-1": [39, 63, 66, 76, 100, 102, 121, 122, 128, 135, 136, 155, 160, 182, 190, 195, 195, 198, 200, 203, 210, 210, 218, 221, 224, 226, 230, 230, 233, 242, 249, 250, 256, 262, 267, 268, 270, 275, 278, 281, 301, 302, 315, 318, 318, 320, 331, 332, 332, 337, 337, 344, 362, 367, 368, 372, 392, 394, 402, 404, 424, 425, 426, 428, 431, 431, 432, 438, 445, 446, 448, 449, 458, 468, 472, 476, 480, 509, 510, 513, 520, 523, 539, 546, 583, 584, 594, 618, 618, 622, 626, 628, 631, 640, 640, 642, 649, 682, 690, 707, 742, 833, 837, 848, 848], "frequencies_at_zone_boundary_cm-1": {"q = (0, 1/2, 0)": [28, 28, 36, 36, 66, 66, 77, 77, 100, 100, 132, 132, 139, 139, 159, 159, 192, 192, 194, 194, 200, 200, 203, 203, 212, 212, 218, 218, 230, 230, 235, 235, 245, 245, 251, 251, 269, 269, 276, 276, 277, 277, 302, 302, 314, 314, 321, 321, 327, 327, 340, 340, 344, 344, 350, 350, 382, 382, 384, 384, 400, 400, 413, 413, 425, 425, 431, 431, 436, 436, 447, 447, 448, 448, 460, 460, 470, 470, 479, 479, 511, 511, 522, 522, 542, 542, 584, 584, 596, 596, 618, 618, 627, 627, 629, 629, 640, 640, 665, 665, 701, 701, 742, 742, 837, 837, 848, 848], "q = (1/2, 0, 1/2)": [80, 80, 80, 80, 108, 108, 108, 108, 130, 130, 130, 130, 148, 148, 148, 148, 171, 171, 171, 171, 194, 194, 194, 194, 244, 244, 244, 244, 250, 250, 250, 250, 259, 259, 259, 259, 278, 278, 278, 278, 301, 301, 301, 301, 319, 319, 319, 319, 327, 327, 327, 327, 331, 331, 331, 331, 369, 369, 369, 369, 382, 382, 382, 382, 408, 408, 408, 408, 430, 430, 430, 430, 463, 463, 463, 463, 488, 488, 488, 488, 498, 498, 498, 498, 551, 551, 551, 551, 561, 561, 561, 561, 603, 603, 603, 603, 674, 674, 674, 674, 749, 749, 749, 749, 832, 832, 832, 832], "q = (1/2, 1/2, 1/2)": [80, 80, 80, 80, 107, 107, 107, 107, 130, 130, 130, 130, 147, 147, 147, 147, 172, 172, 172, 172, 194, 194, 194, 194, 243, 243, 243, 243, 250, 250, 250, 250, 259, 259, 259, 259, 278, 278, 278, 278, 299, 299, 299, 299, 320, 320, 320, 320, 327, 327, 327, 327, 331, 331, 331, 331, 370, 370, 370, 370, 382, 382, 382, 382, 408, 408, 408, 408, 431, 431, 431, 431, 463, 463, 463, 463, 488, 488, 488, 488, 498, 498, 498, 498, 551, 551, 551, 551, 561, 561, 561, 561, 603, 603, 603, 603, 674, 674, 674, 674, 749, 749, 749, 749, 832, 832, 832, 832], "q = (1/2, 1/2, 0)": [81, 81, 90, 90, 104, 104, 110, 110, 124, 124, 143, 143, 165, 165, 185, 185, 192, 192, 203, 203, 212, 212, 213, 213, 218, 218, 223, 223, 230, 230, 241, 241, 245, 245, 246, 246, 264, 264, 267, 267, 272, 272, 276, 276, 301, 301, 310, 310, 323, 323, 331, 331, 340, 340, 344, 344, 354, 354, 377, 377, 379, 379, 396, 396, 403, 403, 415, 415, 434, 434, 440, 440, 449, 449, 462, 462, 478, 478, 483, 483, 507, 507, 512, 512, 557, 557, 572, 572, 592, 592, 595, 595, 611, 611, 622, 622, 654, 654, 675, 675, 692, 692, 808, 808, 831, 831, 835, 835], "q = (1/2, 0, 0)": [82, 82, 89, 89, 105, 105, 110, 110, 124, 124, 143, 143, 169, 169, 177, 177, 193, 193, 199, 199, 218, 218, 218, 218, 218, 218, 223, 223, 226, 226, 242, 242, 244, 244, 245, 245, 265, 265, 267, 267, 272, 272, 276, 276, 299, 299, 314, 314, 320, 320, 330, 330, 341, 341, 344, 344, 359, 359, 364, 364, 386, 386, 400, 400, 403, 403, 412, 412, 434, 434, 439, 439, 448, 448, 462, 462, 476, 476, 487, 487, 509, 509, 509, 509, 556, 556, 573, 573, 592, 592, 595, 595, 612, 612, 622, 622, 654, 654, 675, 675, 692, 692, 808, 808, 832, 832, 834, 834], "q = (0, 0, 1/2)": [83, 83, 92, 92, 110, 110, 110, 110, 135, 135, 138, 138, 151, 151, 157, 157, 188, 188, 190, 190, 200, 200, 202, 202, 210, 210, 212, 212, 250, 250, 258, 258, 262, 262, 262, 262, 272, 272, 279, 279, 281, 281, 288, 288, 307, 307, 314, 314, 321, 321, 331, 331, 345, 345, 362, 362, 367, 367, 371, 371, 380, 380, 391, 391, 415, 415, 424, 424, 425, 425, 430, 430, 447, 447, 451, 451, 504, 504, 504, 504, 512, 512, 515, 515, 545, 545, 545, 545, 596, 596, 598, 598, 620, 620, 622, 622, 662, 662, 667, 667, 749, 749, 753, 753, 836, 836, 836, 836], "q = (0, 1/2, 1/2)": [87, 87, 87, 87, 111, 111, 111, 111, 136, 136, 136, 136, 154, 154, 154, 154, 189, 189, 189, 189, 201, 201, 201, 201, 211, 211, 211, 211, 252, 252, 252, 252, 263, 263, 263, 263, 278, 278, 278, 278, 283, 283, 283, 283, 309, 309, 309, 309, 325, 325, 325, 325, 354, 354, 354, 354, 371, 371, 371, 371, 383, 383, 383, 383, 420, 420, 420, 420, 429, 429, 429, 429, 449, 449, 449, 449, 504, 504, 504, 504, 513, 513, 513, 513, 545, 545, 545, 545, 597, 597, 597, 597, 621, 621, 621, 621, 664, 664, 664, 664, 751, 751, 751, 751, 836, 836, 836, 836]}, "dispersion_cm-1": {"(ζ, 0, 0)": {"ζ = 0": [0, 0, 0, 39, 65, 66, 76, 100, 102, 121, 122, 134, 135, 136, 155, 160, 182, "…", 751, 833, 837, 848, 848], "ζ = 1/4*": [55, 69, 74, 79, 88, 89, 99, 111, 120, 122, 122, 125, 165, 170, 172, "…", 788, 833, 835, 840, 843], "ζ = 1/2": [82, 82, 89, 89, 105, 105, 110, 110, 124, 124, 143, 143, 169, 169, 177, 177, 193, 193, 199, 199, 218, 218, 218, 218, 218, 218, 223, 223, 226, 226, "…", 675, 675, 692, 692, 808, 808, 832, 832, 834, 834]}, "(0, ζ, 0)": {"ζ = 0": [0, 0, 0, 39, 63, 66, 76, 100, 102, 121, 122, 128, 135, 136, 155, 160, 182, "…", 742, 836, 837, 848, 848], "ζ = 1/4*": [15, 18, 33, 36, 51, 74, 76, 96, 99, 101, 130, 135, 136, 137, 156, "…", 745, 836, 837, 848, 848], "ζ = 1/2": [28, 28, 36, 36, 66, 66, 77, 77, 100, 100, 132, 132, 139, 139, 159, 159, 192, 192, 194, 194, 200, 200, 203, 203, 212, 212, 218, 218, 230, 230, "…", 665, 665, 701, 701, 742, 742, 837, 837, 848, 848]}, "(0, 0, ζ)": {"ζ = 0": [0, 0, 0, 41, 63, 66, 76, 100, 102, 121, 122, 128, 135, 136, 159, 160, 182, "…", 742, 833, 837, 848, 848], "ζ = 1/4*": [58, 65, 71, 75, 88, 96, 105, 114, 120, 127, 127, 142, 156, 160, 166, "…", 753, 834, 835, 844, 844], "ζ = 1/2": [83, 83, 92, 92, 109, 109, 110, 110, 135, 135, 138, 138, 151, 151, 157, 157, 188, 188, 190, 190, 200, 200, 202, 202, 210, 210, 212, 212, 250, 250, "…", 662, 662, 667, 667, 749, 749, 753, 753, 836, 836, 836, 836]}}, "density_of_states": {"bin_width_cm-1": 50, "percent_of_modes": [0, 4, 7, 8, 10, 10, 11, 7, 9, 6, 5, 6, 4, 4, 1, 2, 4]}, "mean_frequency_cm-1": 377, "mean_frequency_by_element_cm-1": {"Fe": 240, "W": 181, "O": 456}, "debye_temperature_of_the_mean_frequency_K": 724, "widest_gap_cm-1": 22, "branch_groups": [{"branches": 104, "range_cm-1": [0, 808], "kinetic_energy_percent": {"O": 65, "Fe": 23, "W": 12}}, {"branches": 4, "range_cm-1": [830, 848], "kinetic_energy_percent": {"O": 98}}], "zero_point_energy_meV_per_atom": 70.2, "vibrational_free_energy_meV_per_atom": {"50 K": 70, "100 K": 69, "200 K": 61, "298 K": 47, "600 K": -33, "1000 K": -194}, "vibrational_entropy_J_per_K_mol_atoms": {"50 K": 0.8, "100 K": 3.7, "200 K": 10.9, "298 K": 17.6, "600 K": 32.4, "1000 K": 44.5}, "isochoric_heat_capacity_J_per_K_mol_atoms": {"50 K": 2.1, "100 K": 6.7, "200 K": 14.5, "298 K": 18.7, "600 K": 23.0, "1000 K": 24.2}, "isochoric_specific_heat_at_298_K_J_per_g_K": 0.429, "mean_on_site_force_constant_N_per_m": {"Fe": 228, "W": 553, "O": 226}, "rms_displacement_along_one_axis_at_298_K_Å": {"Fe": 0.068, "W": 0.057, "O": 0.072}, "rms_displacement_along_one_axis_at_0_K_Å": {"Fe": 0.039, "W": 0.027, "O": 0.053}, "rms_displacement_by_axis_at_298_K_Å": {"Fe": {"a": 0.07, "b": 0.07, "c": 0.064}, "W": {"a": 0.058, "b": 0.058, "c": 0.054}, "O": {"a": 0.073, "b": 0.073, "c": 0.07}}}, "ground_state": {"method": "r²SCAN+U", "program": "dft", "energy_above_hull_meV_per_atom": 10, "magnetic_order": "antiferromagnetic"}, "notes_on_the_results": {"notes": ["The optical frequencies at Γ are without the shift of the longitudinal modes, which takes none above the highest.", "The zone's boundary is listed only where a wave doubles the cell. The softest mode there has 54% of its kinetic energy on W, 27% on Fe and 18% on O, and moves the atoms mostly along a.", "The forces are those of its calculated antiferromagnetic order at 0 K."]}, "run_times": {"this_property": ["r²SCAN+U single point, 19 runs (36 atoms, 96 k-points, spin-polarised): 2.6 to 16 min each on 4 vCPUs, summing to 95 min.", "r²SCAN+U single point, 74 runs (spin-polarised): from 47 s (36 atoms, 96 k-points) to 5.0 min (72 atoms, 48 k-points) on 16 vCPUs, summing to 3.0 h.", "r²SCAN+U single point, 37 runs (spin-polarised): from 5 s (36 atoms, 96 k-points) to 10 s (72 atoms, 48 k-points) on one H100 GPU, summing to 4.7 min.", "PBEsol+U single point (36 atoms, 24 k-points, spin-polarised): 43 s on 4 vCPUs (AMD EPYC).", "PBEsol+U single point (36 atoms, 112 k-points, spin-polarised): 34 s on 16 vCPUs (AMD EPYC).", "PBEsol+U relaxation (36 atoms, 24 k-points, spin-polarised, 6 steps): 24 s on 16 vCPUs (AMD EPYC).", "PBEsol+U single point with band energies, 2 runs (36 atoms, 112 k-points, spin-polarised): 59 s (bands at 40 k-points) and 71 s (bands at 78 k-points) on 16 vCPUs (AMD EPYC).", "PBEsol+U DFPT permittivity and Born charges with their ground state (36 atoms, 36 k-points, further k-points of its own for the field's response, spin-polarised): 2.2 min on 16 vCPUs (Intel Xeon).", "phonopy, phonon spectrum and thermal properties from given force constants (36 atoms): 8 s on 4 vCPUs (AMD EPYC).", "phonopy, phonon density of states from given force constants (36 atoms): 4 s on 4 vCPUs (AMD EPYC).", "phonopy, phonon dispersion from given force constants (36 atoms): 3 s on 4 vCPUs (AMD EPYC).", "Together these used 55 vCPU-hours and 4.7 min of an H100."]}}